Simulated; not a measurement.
{"step": "Al(N(CH3)2)3* → Al(N(CH3)2)2* + N(CH3)2*", "covered_by": "(EtCp)*, 5 in the cell, or 3.0 a nm²", "abbreviations": {"EtCp": "ethylcyclopentadienyl, C7H9"}, "face": "NiAl(110)", "about": "Part of a network of reactions for the thermal atomic layer deposition of NiAl on itself. The slab was cut from the crystal at rev-vdW-DF2's lattice (a = 2.881 Å), and is 6.2 Å thick, with its lowest 50% of atoms held and Al and Ni outermost. In rev-vdW-DF2 it had the lowest surface energy of 8 endings of 5 low-index faces that aren't polar, each in its smallest cell, at chemical potentials midway between those of the film's equilibria with its two neighbouring solids. In rev-vdW-DF2's tests of this slab with Cl, CO and an adatom, a finer k-mesh than the energies' moved an energy of adsorption by up to 0.02 eV (1.2%), a wider cell (where the site was the same) by 0.01 eV (1.1%), and more held layers by 0.04 eV (2.9%), where the percentages are of those energies' mean size.", "method": "Plane-wave PAW DFT in our DFT code. rev-vdW-DF2 made the structures and vibrations, from starts that learned potentials proposed, and r²SCAN+rVV10, optB88-vdW and RPBE are single points on those structures. optB88-vdW is close kin to rev-vdW-DF2, so their agreement shows little. RPBE has no dispersion, so it binds large fragments too weakly, to the slab and to each other. A star marks what is adsorbed. Energies are electronic, with no zero-point energy unless they say so. PET-MAD ran with D3 dispersion. The slab is Al56Ni56, with its lowest 56 atoms held, in a cell of 1.64 nm² by 27.5 Å, with a dipole correction. Its k-mesh is 2×2 shifted for structures and 3×3 for energies, which are extrapolated from a Gaussian smearing of 0.2 eV. Each energy had a search for lower electronic states. rev-vdW-DF2's also tested for a magnet, and the other methods have spin only where it found one. In a bond or a structure the slab's atoms are marked (s) and the layer's (l), and z is from the slab's highest atom under the layer alone. Atoms count as bonded within 1.22 times the sum of their covalent radii plus 0.1 Å, and hollows of different stacking aren't told apart. Wavenumbers are with the slab held still, so by the reduced mass the stretch of a bond to one of its atoms is too low, by up to about half where that atom is much the lighter. The layer is held still too, so the stretch of a heavy atom's bond to one of its light atoms can be several times too low. The layer's copies are spectators, and whatever the equation names is added to them. Every structure has that same count, which stay whole on the slab but are arranged anew, and its energy is taken against the layer alone, as its own search arranged it, which needn't be the lowest way. What is added can squeeze the spectators into the rest of a small cell, which can cost more than on a wide face at this coverage. Only a metal atom that is added, bare or in a complex, may bond to spectators, and not if one of its ligands is their like. Any other bond to one counts as another species, and so as another step. Whether such a layer would form, or last at a process's temperature, isn't tested here. Each reactant and product is at its lowest found, in a cell of its own with the whole layer. But Al(N(CH3)2)3* was sought by landing the free molecule, so a lower form may lie behind a barrier. A path may pass through such a form, and the values still count from the given one.", "the_layer_alone_in_rev-vdW-DF2": {"copies_by_their_bonds": {"C to 1 Al; C to 1 Al and 1 Ni; C to 1 Ni (×3)": 1, "C to 1 Al; C to 1 Ni": 1, "C to 1 Al": 1, "C to 1 Al; C to 1 Al and 1 Ni (×2); C to 1 Ni (×2)": 1, "C to 1 Al (×2); C to 1 Ni": 1}}, "search": "The learned potential PET-MAD began 18 scans and 40 guesses with the bonds half made, tried tops in 80 further arrangements of the spectators, and refined the lowest. DFT tried 3 of its lowest paths, and a lower one may exist. Moves between sites, of the spectators too, are taken to be faster than the step.", "known_errors": ["Against 15 barriers of small molecules on Ru, Rh, Ir and NiAl, derived from measurements (three are those of functionals that match molecular beams, one of them RPBE), the mean absolute error was 0.41 eV (46% of the mean size) in rev-vdW-DF2, 0.50 (55%) in r²SCAN+rVV10, 0.35 (39%) in optB88-vdW and 0.16 (18%) in RPBE. On average rev-vdW-DF2 put the 7 from the gas 0.56 eV (77%) too low, the 5 splittings on the surface 0.29 eV (31%) too low and the 3 recombinations 0.28 eV (22%) too high. In rev-vdW-DF2, 29 differences between them of over 0.2 eV (0.87 on average) were 58% off, and 86% had the right sign. So rev-vdW-DF2 missed our pass mark (0.2 eV and 25%, with differences under 50% off and 85% right in sign). RPBE met it. Trends between faces are barely tested. No measured case had a halogen, a precursor or a large ligand, or was on Mo or a silicide.", "In all 26 whole reactions that were checked against tabulated enthalpies (of metal halides, carbonyls and RuO₄), all four methods put the way from the gaseous precursor to the film too far uphill, by a mean 1.6 to 1.9 eV a molecule (47% to 57% of the mean size). Their spread doesn't show this error, and how it's shared among the steps is unknown.", "That check is of clean faces. Among spectators only two values were checked, water's binding among O on Ru and CO's barrier to burning among O on Rh (with 0.44 of a layer, against the measured 0.5), and the mean absolute error was 0.18 eV (20% of the mean size) in rev-vdW-DF2, 0.33 (37%) in r²SCAN+rVV10, 0.18 (21%) in optB88-vdW and 0.27 (30%) in RPBE. These are too few for a pass.", "A lower arrangement may exist. A fragment that is no step's reactant has seldom had such a start.", "Of 161 random states and tops on covered faces, a search twice as long from another seed found one lower by over 0.1 eV for 29 (18%), by 1.12 eV at most, and only a higher one for 25. It found one for 1 of the 2 that had none.", "In 14 random cases with no spin in the narrower cells, VASP's r²SCAN+rVV10 gave the saddles' heights over their two ends within 0.008 eV of this program's on average (1.0% of their mean size), and 0.04 eV at worst."], "outcome": "The top is a saddle that was converged on DFT's forces, with a negative curvature along its mode. DFT relaxations from its two sides gave the structures before and after it. Those could stop at 0.05 eV/Å, so either may be a shelf and no true minimum.", "top_above_the_reactants_eV": {"covered": {"rev-vdW-DF2": 2.11, "r²SCAN+rVV10": 1.91, "optB88-vdW": 2.27, "RPBE": 3.63, "range": "1.72 eV, 69% of their mean size (0.36 eV without RPBE)"}, "clean": {"rev-vdW-DF2": 0.69, "r²SCAN+rVV10": 0.75, "optB88-vdW": 0.71, "RPBE": 0.64}}, "top_above_the_free_molecule_eV": {"covered": {"rev-vdW-DF2": 1.2, "r²SCAN+rVV10": 1.01, "optB88-vdW": 1.03, "RPBE": 4.01, "range": "3.00 eV, 166% of their mean size (0.19 eV without RPBE)", "signs": "agree"}, "clean": {"rev-vdW-DF2": -1.88, "r²SCAN+rVV10": -2.01, "optB88-vdW": -1.98, "RPBE": -0.11}}, "rise_of_the_top_from_the_clean_face_eV": {"rev-vdW-DF2": 3.08, "r²SCAN+rVV10": 3.02, "optB88-vdW": 3.0, "RPBE": 4.12, "range": "1.12 eV, 34% of their mean size (0.08 eV without RPBE)", "signs": "agree"}, "rates": {"about": "By transition-state theory, at kT/h over the highest in free energy of the top and the two sides, with no tunnelling, diffusion or count of equivalent paths. Where two fragments meet, a constant is per site, and is to be multiplied by both coverages. The adsorbate's atoms vibrate harmonically on a rigid slab, with imaginary modes and those under 50 cm⁻¹ raised to that, which understates the entropy of what is loosely bound. They leave out the layer's own vibrations and the entropy of its arrangements. The products apart have no energy here, so no rise to them is counted.", "°C": [200, 300, 400], "forward": {"rev-vdW-DF2_zero_point_change_to_the_top_eV": 0.04, "rev-vdW-DF2_prefactor_over_the_top_at_300_°C_per_s": "2.9e+09", "log10_rate_constant_per_s": {"rev-vdW-DF2": [-13.3, -9.4, -6.7], "r²SCAN+rVV10": [-11.2, -7.7, -5.2], "optB88-vdW": [-15.1, -10.8, -7.9], "RPBE": [-29.5, -22.7, -18.0], "range": [18.3, 15.0, 12.8], "range_without_RPBE": [3.9, 3.1, 2.7]}}, "from_the_gas": {"about": "Of an ideal gas that is trapped at every collision, and then either leaves or takes this step, on 15 sites a nm². It assumes a free way to where the path begins, which may be a ready hole in the layer, so the real chance may be orders of magnitude lower.", "collisions_per_site_and_s_at_10_Pa": [6400.0, 5800.0, 5400.0], "log10_chance_per_collision_if_the_way_in_is_free": {"rev-vdW-DF2": [-21.6, -19.2, -17.5], "r²SCAN+rVV10": [-19.6, -17.5, -16.1], "optB88-vdW": [-19.8, -17.7, -16.2], "RPBE": [-51.5, -43.9, -38.5], "range": [31.9, 26.4, 22.4], "range_without_RPBE": [2.0, 1.7, 1.4]}}}, "in_rev-vdW-DF2": {"apart": {"Al(N(CH3)2)3*": "it lies clear of the slab"}, "along_the_path": {"before": {"eV_against_the_top_on_the_structures_mesh": -0.3, "parting_Al1–N6_Å": 2.09, "bonded": "Al to 2 Al and 2 Ni; N to 1 Al (×2)"}, "top": {"eV_against_the_top_on_the_structures_mesh": 0.0, "parting_Al1–N6_Å": 3.31, "bonded": "Al to 2 Al and 2 Ni; N to 1 Al (×2)"}, "after": {"eV_against_the_top_on_the_structures_mesh": -0.04, "parting_Al1–N6_Å": 3.55, "bonded": "Al to 2 Al and 2 Ni; N to 1 Al (×2)"}}, "at_the_top": {"bonds_to_the_slab_Å": {"Al1–Ni(s)": [2.47, 2.54], "Al1–Al(s)": [2.72, 2.92], "N6–Al(s)": [1.88], "N24–Al(s)": [2.06]}, "own_bonds_Å": {"C2–N6": 1.46, "N6–C7": 1.45, "Al1–N15": 1.82, "C11–N15": 1.45, "N15–C16": 1.45, "Al1–N24": 1.97, "C20–N24": 1.48, "N24–C25": 1.47}, "bader_charge_e": -0.45, "bader_charges_e": {"Al1": 1.92, "C2": 0.32, "N6": -1.33, "C7": 0.35, "C11": 0.35, "N15": -1.38, "C16": 0.35, "C20": 0.29, "N24": -1.48, "C25": 0.29}, "work_function_eV": {"the_layer_alone": 3.74, "with_it": 3.76}, "wavenumbers_cm-1": "85i 81 104 113 133 137 157 165 171 181 190 205 224 227 230 233 246 259 277 282 299 308 348 368 387 401 444 510 538 616 900 939 976 1018 1052 1053 1055 1069 1077 1090 1097 1124 1127 1152 1155 1203 1217 1250 1372 1379 1388 1398 1401 1410 1413 1415 1419 1425 1428 1434 1440 1443 1444 1449 1456 1464 2837 2843 2845 2865 2880 2893 2912 2923 2928 2951 2964 2968 2972 2973 2985 2991 3016 3018", "to_the_nearest_spectators_Å": ["H8–H(l) 2.00", "H28–H(l) 2.05", "H26–H(l) 2.06"], "structure_Å": "Al1 0.00 0.00 1.75; C2 -0.12 -3.58 3.23; H3 -0.49 -3.47 4.26; H4 0.08 -4.66 3.10; H5 0.83 -3.04 3.17; N6 -1.11 -3.07 2.28; C7 -2.28 -2.60 2.98; H8 -2.75 -3.41 3.58; H9 -2.04 -1.78 3.69; H10 -3.03 -2.23 2.26; C11 2.24 -0.53 3.55; H12 2.68 0.27 4.17; H13 2.43 -1.50 4.05; H14 2.77 -0.53 2.58; N15 0.82 -0.31 3.34; C16 0.14 -0.26 4.62; H17 -0.93 -0.06 4.51; H18 0.58 0.52 5.28; H19 0.24 -1.22 5.17; C20 -1.03 2.56 2.91; H21 -0.82 2.28 3.96; H22 -1.87 3.26 2.91; H23 -0.16 3.07 2.50; N24 -1.38 1.36 2.12; C25 -2.68 0.88 2.62; H26 -3.49 1.58 2.36; H27 -2.66 0.77 3.72; H28 -2.91 -0.11 2.18; Al(s) -1.29 1.73 0.09; Al(s) 1.23 -1.67 -0.30; Ni(s) 1.06 0.76 -0.34; Ni(s) -1.11 -0.82 -0.37; Al(s) -1.11 -3.21 0.41; H(l) -4.46 -3.89 2.66; H(l) -4.91 -0.47 1.94; H(l) -3.96 3.57 2.09"}}, "notes": ["Al(N(CH3)2)3* is bound differently on the clean face (Al to 2 Al and 1 Ni; N to 1 Al (×2)), so the two faces' values are of unlike states.", "In RPBE the reactant lies above the free molecule at this structure, so barriers and rates from that state mean little there."], "doubts": ["Some of these results are doubtful; see the notes after them."], "notes_on_the_results": {"doubts": ["On PET-MAD 10 of 56 starts of Al(N(CH3)2)3* broke up, so it may split where it reaches the slab, as most of those starts put it in a ready hole in the layer. Its state is only the lowest that stayed whole."]}, "run_times": ["a search for a fragment's layers with the learned potential PET-MAD (256 atoms): 5,318 s on 16 vCPUs (AMD EPYC).", "anneals by molecular dynamics, and relaxations with a learned potential, and not DFT (192 atoms): 163 s on one shared H100.", "relaxations with a learned potential, and not DFT (192 atoms): 3 s on one shared H100.", "rev-vdW-DF2 relaxation of a slab in our DFT code, 5 runs (192 atoms): 376 to 4,388 s each on 16 vCPUs (AMD EPYC, Intel Xeon).", "rev-vdW-DF2 single point on a slab in our DFT code, with a search for lower electronic states, 3 runs (192 atoms): 77 to 660 s each on 16 vCPUs (AMD EPYC).", "a search for a fragment's poses with the learned potential PET-MAD (140 atoms): 2,565 s on 16 vCPUs (AMD EPYC).", "a search for a step's saddles with the learned potential PET-MAD, 2 runs (140 to 220 atoms): 1,501 to 4,776 s each on 16 vCPUs (AMD EPYC, Intel Xeon).", "a search for a fragment's poses among spectators with the learned potential PET-MAD (220 atoms): 3,502 s on 16 vCPUs (AMD EPYC).", "rev-vdW-DF2 search for a saddle and its ends in our DFT code, with the learned potential PET-MAD choosing the steps (220 atoms): 1,706 s on 16 vCPUs (AMD EPYC).", "r²SCAN+rVV10 single point on a slab in our DFT code, with a search for lower electronic states (192 atoms): 382 s on 16 vCPUs (AMD EPYC).", "optB88-vdW single point on a slab in our DFT code, with a search for lower electronic states (192 atoms): 108 s on 16 vCPUs (AMD EPYC).", "RPBE single point on a slab in our DFT code, with a search for lower electronic states (192 atoms): 93 s on 16 vCPUs (AMD EPYC).", "rev-vdW-DF2 single point on a slab in our DFT code, with a search for lower electronic states (220 atoms): 250 s on 32 vCPUs (AMD EPYC).", "r²SCAN+rVV10 single point on a slab in our DFT code, with a search for lower electronic states (220 atoms): 237 s on 32 vCPUs (AMD EPYC).", "optB88-vdW single point on a slab in our DFT code, with a search for lower electronic states (220 atoms): 64 s on 32 vCPUs (AMD EPYC).", "RPBE single point on a slab in our DFT code, with a search for lower electronic states (220 atoms): 46 s on 32 vCPUs (AMD EPYC).", "rev-vdW-DF2 force constants of an adsorbate by finite differences in our DFT code, 5 runs (220 atoms): 971 to 2,325 s each on 16 vCPUs (AMD EPYC, Intel Xeon)."]}